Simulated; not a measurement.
{"subject": "Diffusion of one W adatom on Ir(110)", "series": ["Adatoms on Ir(110), in which the adatom changes", "W adatoms on metals' fcc (110) faces, in which the substrate's metal changes"], "substrate": "The cell has Ir₈₄ and one adatom, in 10.83 × 11.49 Å at 90°, and is 23.6 Å high. It was cut from the fcc crystal (a = 3.830 Å in PBEsol), with close-packed rows along x, and its lowest 36 atoms are held. The clean slab was relaxed in each semilocal method, also from one random shake, which found nothing lower by over 0.02 eV. No other reconstruction was tried, whatever the real face does.", "method": {"PBEsol": "Plane-wave PAW in the DFT code, with a cutoff of 420 eV (the middle of a smooth one), 3 × 3 k-points centred on Γ, Gaussian smearing of 0.15 eV extrapolated to zero, and a dipole correction. Spin is collinear, with a free moment. Each site and saddle is converged to 0.03 eV/Å on DFT's own forces, and each saddle's DFT curvature along its path is negative or nearly zero, unless a doubt says otherwise. Forces had an SCF tolerance of 1e-6 eV an atom, which is looser than the default. Each energy had the default, and the program's search for lower electronic states. In a magnetic slab that search keeps the order of the slab's moments.", "r²SCAN+rVV10": "Converged in the same way at its own lattice constant (+0.1%), with a cutoff of 570 eV. Its points began at PBEsol's, and it had no search of its own for other sites or paths.", "RPBE": "Converged in the same way at its own lattice constant (+1.5%), with a cutoff of 420 eV. Its points began at PBEsol's, and it had no search of its own for other sites or paths.", "search": "The learned potential PET-MAD-S v1.6.0 and then PET-OMAD-S v1.0.0, corrected to this case's 32 PBEsol points, proposed the structures. From 9 unlike places it found 1 site and traced 3 paths between sites, and 2 exchanges with one surface atom, of which DFT followed the lowest if it came within about 0.6 eV of the hops. Every energy here is DFT's, but which sites a saddle joins, and the stability of each point in other directions, rest on that corrected potential.", "left_out": "The energies have no zero-point or thermal part, and no spin–orbit coupling. The cell is neutral, and the surface has no defects but those named."}, "known_errors": ["Against 87 measured barriers on flat faces, mostly of metals, r²SCAN+rVV10's median error is 26% (0.08 eV), more often too high than too low, which misses our mark of 20%. Between cases that share an adatom or a substrate and differ by over 0.1 eV, it has the right order in 169 of 186 pairs, with a mean error of 47% of the mean difference. The measurements have errors too, and those of different laboratories sometimes differ severalfold. On the 67 that all three have, the median errors are 25% in r²SCAN+rVV10, 26% in PBEsol and 19% in RPBE.", "Against 26 measured adsorption energies of metal atoms, nearly all on metals, r²SCAN+rVV10's median error is 26% (0.53 eV; always guessing the measured median gives 15%), and it binds too strongly in 21. That misses our mark of 10%.", "A harder search from other starts, begun on another potential, was made for 24 random cases of this sort. It changed none of 31 barriers by over 0.03 eV, and 2 more had a value in only one of the searches. Rearranged structures are only met by chance, and it met one over 0.1 eV below the usual search's lowest in 1 of those cases. In one its lowest site was 1.6 eV (20%) higher.", "In 15 random cases on flat metals, two more layers with a finer k-mesh and more vacuum changed barriers by a mean of 0.01 eV (2% of their mean size) and at most 0.03 eV, and adsorption energies by a mean of 0.04 eV (1% or less of their mean size) and at most 0.14 eV. In 1 case the larger cell gave no barrier. In one more the two cells' lowest sites were unlike structures, 2.8 eV apart.", "In 11 random cases on flat metals, a wider cell changed barriers by a mean of 0.01 eV (3% of their mean size) and at most 0.07 eV, and adsorption energies by a mean of 0.04 eV (1% of their mean size) and at most 0.11 eV. In one more the two cells' lowest sites were unlike structures, 1.1 eV apart."], "meanings": "An adsorption energy is from the clean slab and the free atom, and is negative where the atom binds. A barrier for hopping is the highest saddle on the lowest route that was found from the adatom's lowest site to a copy of it, less that site's energy. A structure counts as rearranged, and not as a site, if an atom of the slab has left its place, or if the adatom lies over 2 Å below where it would touch the slab from above (by covalent radii). In an exchange the adatom takes a surface atom's place, and that atom becomes the adatom. Its barrier also counts from the lowest site.", "doubts": ["Some of these results are doubtful; see the notes after them."], "energies_eV": {"barrier for hopping, in any other direction": {"PBEsol": 2.197, "r²SCAN+rVV10": 2.034, "RPBE": 1.842}, "barrier for exchange with a surface atom": {"PBEsol": 0.894, "r²SCAN+rVV10": 0.85, "RPBE": 0.779}, "adsorption energy": {"PBEsol": -8.648, "r²SCAN+rVV10": -7.832, "RPBE": -7.126}}, "not_found": ["The barrier for hopping in the easiest direction isn't given in PBEsol, r²SCAN+rVV10 and RPBE, as PBEsol's lowest route shares its saddle with a downhill exchange, so the atom may be trapped on the way. That route's top lies 0.89, 0.85 and 0.78 eV above the site."], "agreement_between_methods": ["The adsorption energy spans 1.522 eV among these 3 methods, or 19% of their mean size.", "They agree on the sign of each energy that more than one of them gives."], "rates_per_second": {"about": "At 25, 100, 250 and 400 °C, for crossing one copy of that saddle from the site that its barrier counts from, by transition-state theory with no tunnelling or recrossing. Every method takes PBEsol's prefactors, which treat the adatom alone, on a held slab, as a quantum harmonic oscillator. The prefactors haven't been checked against measurements, and an error of 0.1 eV in a barrier changes a rate 49-fold at 25 °C and 5.6-fold at 400 °C.", "hopping, in any other direction": {"prefactor": "1.4e12, 1.4e12, 1.4e12, 1.4e12 (from vibrations of 2.2, 2.9 and 5.5 THz at the site, and 4.1 and 6.0 THz across the saddle)", "PBEsol": "1.0e-25, 3.0e-18, 9.8e-10, 5.1e-5", "r²SCAN+rVV10": "5.9e-23, 4.8e-16, 3.6e-8, 8.5e-4", "RPBE": "1.0e-19, 1.9e-13, 2.6e-6, 2.3e-2", "fastest_over_slowest": "1.0e6, 6.2e4, 2.6e3, 4.5e2"}, "exchange with a surface atom": {"prefactor": "1.4e12, 1.4e12, 1.4e12, 1.4e12 (assumed to be that for hopping in any other direction, so these rates may be tenfold off or more)", "PBEsol": "1.1e-3, 1.2e0, 3.5e3, 2.9e5", "r²SCAN+rVV10": "6.1e-3, 4.7e0, 9.3e3, 6.2e5", "RPBE": "9.6e-2, 4.3e1, 4.5e4, 2.1e6", "fastest_over_slowest": "88, 36, 13, 7.3"}}, "routes_in_PBEsol": {"barrier for hopping, in any other direction": "The route runs across the close-packed rows. On the corrected potential the route has 1 move, of 3.8 Å, and advances by (0.0, 3.8) Å.", "barrier for exchange with a surface atom": "On the corrected potential the Ir atom that is pushed out ends 4.5 Å from where the adatom was, across the close-packed rows."}, "sites_and_saddles_in_PBEsol": {"lowest site": {"place": "a hollow of the trough", "nearest_neighbours_A": "1 Ir at 2.47, 3 Ir at 2.55, 1 Ir at 2.56", "height_over_the_clean_slab's_outermost_atom_A": 1.22, "most_displaced_atom_of_the_slab": "Ir, by 0.12 Å", "adatom's_Bader_charge_e": 0.85, "adatom's_Hirshfeld_moment_muB": 0.0, "change_in_the_work_function_eV": -0.29, "atoms_around_the_adatom_A": "W 0.00 0.00 0.00; Ir 0.00 0.00 -2.47; Ir -1.37 -1.83 -1.13; Ir 1.37 -1.83 -1.13; Ir -1.37 1.83 -1.13; Ir 1.37 1.83 -1.13; Ir -2.74 0.00 -2.42; Ir 2.74 0.00 -2.42"}, "saddle of the hop in the easiest direction, whose barrier isn't given": {"energy_over_the_lowest_site_eV": 0.894, "nearest_neighbours_A": "1 Ir at 2.34, 1 Ir at 2.43, 1 Ir at 2.51, 1 Ir at 2.64, 1 Ir at 2.76", "height_over_the_clean_slab's_outermost_atom_A": 0.86, "most_displaced_atom_of_the_slab": "Ir, by 0.86 Å", "adatom's_Bader_charge_e": 0.92, "adatom's_Hirshfeld_moment_muB": 0.0, "change_in_the_work_function_eV": -0.1, "adatom's_rough_share_of_the_motion_along_the_path": 0.22, "atoms_around_the_adatom_A": "W 0.00 0.00 0.00; Ir -0.56 -2.24 -0.39; Ir 1.02 0.40 -2.17; Ir -0.39 2.34 -0.80; Ir -1.72 0.35 -1.98; Ir 2.20 -1.46 -0.80; Ir 2.32 2.29 -0.83; Ir -3.11 -1.61 -0.83; Ir -0.40 -1.55 -3.44; Ir -3.11 2.31 -0.83; Ir 0.98 -3.46 -2.08; Ir -0.40 2.31 -3.48"}, "saddle of the hop in another direction": {"energy_over_the_lowest_site_eV": 2.197, "place": "a short bridge, on a row", "nearest_neighbours_A": "2 Ir at 2.28", "height_over_the_clean_slab's_outermost_atom_A": 1.85, "most_displaced_atom_of_the_slab": "Ir, by 0.13 Å", "adatom's_Bader_charge_e": 0.61, "adatom's_Hirshfeld_moment_muB": 0.87, "cell's_moment_muB": 0.72, "change_in_the_work_function_eV": -0.61, "adatom's_rough_share_of_the_motion_along_the_path": 0.99, "atoms_around_the_adatom_A": "W 0.00 0.00 0.00; Ir -1.45 0.01 -1.76; Ir 1.45 0.01 -1.76; Ir 0.00 -1.91 -3.04; Ir 0.00 1.93 -3.04; Ir 1.35 -3.83 -1.84; Ir -1.35 -3.83 -1.84; Ir -1.35 3.85 -1.84; Ir 1.35 3.85 -1.84; Ir -4.08 0.01 -1.85; Ir 4.08 0.01 -1.85; Ir 2.71 -1.92 -3.02; Ir -2.71 -1.92 -3.02; Ir -2.71 1.94 -3.01; Ir 2.71 1.94 -3.01"}, "end of the exchange": {"nearest_neighbours_A": "1 Ir at 2.47, 1 Ir at 2.56, 2 Ir at 2.63, 2 Ir at 2.66, 1 Ir at 2.68, 1 Ir at 2.82", "height_over_the_clean_slab's_outermost_atom_A": 0.06, "most_displaced_atom_of_the_slab": "Ir, by 2.54 Å, with its neighbours 1 W at 2.47, 1 Ir at 2.54, 1 Ir at 2.63, 1 Ir at 2.64 Å", "place": "in the place of the atom that it pushed out", "adatom's_Bader_charge_e": 1.13, "adatom's_Hirshfeld_moment_muB": 0.0, "change_in_the_work_function_eV": -0.11, "atoms_around_the_adatom_A": "W 0.00 0.00 0.00; Ir -1.30 -1.70 1.23; Ir 1.32 -1.80 -1.23; Ir -1.40 -1.80 -1.30; Ir -0.04 0.11 -2.63; Ir -1.39 1.95 -1.15; Ir 1.30 1.99 -1.19; Ir 2.67 0.09 -0.04; Ir -2.82 0.04 0.00; Ir -0.06 -3.69 0.01; Ir 2.67 0.10 -2.66; Ir -2.76 0.10 -2.66; Ir -0.05 3.93 -0.05"}}, "clean_surface": {"work_function_eV": {"PBEsol": 5.07, "r²SCAN+rVV10": 5.05, "RPBE": 4.83}, "top_layer's_d_band_centre_from_the_Fermi_level_eV": {"PBEsol": {"Ir": -2.09}}, "largest_Hirshfeld_moment_of_an_atom_muB": {"PBEsol": 0.0, "r²SCAN+rVV10": 0.41, "RPBE": 0.0}}, "free_atom": {"moment_muB": {"PBEsol": 6.0, "r²SCAN+rVV10": 6.0, "RPBE": 6.0}, "note": "Each is that method's lowest state, while the real atom has 4 unpaired electrons (by ASE's table)."}, "notes_on_the_results": {"doubts": ["For the lowest site, saddle of the hop in the easiest direction and clean slab, the program warned in r²SCAN+rVV10 that it couldn't confirm the electronic state as the lowest.", "The clean slab is magnetic in r²SCAN+rVV10 (up to 0.41 μB on an atom), but not in PBEsol and RPBE. That magnetism may be an error of the functional, which its values then carry."]}, "run_times": ["r²SCAN+rVV10 relaxation of a bulk metal in the DFT code (1 atoms): 12 s on 8 vCPUs (AMD EPYC).", "r²SCAN+rVV10 relaxation of a clean slab (84 atoms): 2,723 s on 16 vCPUs (AMD EPYC).", "PBEsol relaxation of a bulk metal in the DFT code (1 atoms): 8 s on 8 vCPUs (AMD EPYC).", "PBEsol relaxation of a clean slab, 2 runs (84 atoms): 101 to 340 s each on 16 vCPUs (AMD EPYC).", "search for sites and paths on the learned potential PET-MAD-S v1.6.0 (85 atoms): 138 s on 8 vCPUs (Intel Xeon).", "PBEsol single points that steer the search in the DFT code, 5 runs (85 atoms): 12 to 26 s each on one H100.", "search for sites and paths on the learned potential PET-OMAD-S v1.0.0, corrected to the DFT points so far, 3 runs (85 atoms): 170 to 497 s each on 8 vCPUs (AMD EPYC, Intel Xeon).", "PBEsol points that settle a minimum, and its search for lower states, in the DFT code, 2 runs (85 atoms): 36 to 43 s each on one H100.", "PBEsol points that settle a saddle, and its search for lower states, in the DFT code, 5 runs (85 atoms): 42 to 63 s each on one H100.", "PBEsol single point of a clean slab, with the search for lower states, in the DFT code (84 atoms): 331 s on 16 vCPUs (AMD EPYC).", "PBEsol states of a free atom in the DFT code (1 atoms): 13 s on 8 vCPUs (AMD EPYC).", "PBEsol single points for the adatom's vibrations in the DFT code, 2 runs (85 atoms): 24 to 39 s each on one H100.", "r²SCAN+rVV10 single point of a clean slab, with the search for lower states, in the DFT code (84 atoms): 2,561 s on 16 vCPUs (AMD EPYC).", "r²SCAN+rVV10 states of a free atom in the DFT code (1 atoms): 43 s on 8 vCPUs (AMD EPYC).", "r²SCAN+rVV10 points that settle a minimum, and its search for lower states, in the DFT code (85 atoms): 128 s on one H100.", "r²SCAN+rVV10 points that settle a saddle, and its search for lower states, in the DFT code, 3 runs (85 atoms): 131 to 171 s each on one H100.", "RPBE relaxation of a bulk metal in the DFT code (1 atoms): 9 s on 8 vCPUs (AMD EPYC).", "RPBE relaxation of a clean slab, 2 runs (84 atoms): 121 to 388 s each on 16 vCPUs (AMD EPYC).", "RPBE single point of a clean slab, with the search for lower states, in the DFT code (84 atoms): 353 s on 16 vCPUs (AMD EPYC).", "RPBE states of a free atom in the DFT code (1 atoms): 13 s on 8 vCPUs (AMD EPYC).", "RPBE points that settle a minimum, and its search for lower states, in the DFT code (85 atoms): 39 s on one H100.", "RPBE points that settle a saddle, and its search for lower states, in the DFT code, 3 runs (85 atoms): 44 to 61 s each on one H100."]}